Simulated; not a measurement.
{"formula": "ScRh3Ga2", "space_group": "Cmmm", "property": "optical response and colour of a metal", "method": {"name": "r²SCAN", "program": "dft", "known_error": "In our tests on 21 metals, its reflectance near 633 nm missed the measured one by 4 percentage points in the median, but by 19 to 28 in copper, TiN and AuAl₂, and in an earlier test by 38 in VN."}, "notes": ["The spectrum is that of independent particles, without local fields or spin–orbit coupling. The free electrons' damping isn't calculated, but taken as 0.1 eV. The transitions between bands are smeared by 0.1 eV, and their lifetimes, which would smooth peaks and dips, are left out.", "A reflectance is a flat surface's at normal incidence, and the colour is that of its mirror reflection in daylight. They and ε are means over polarisations. The film is free-standing and has that mean ε, and the sunlight is AM1.5G. The sphere is far smaller than the wavelength, and a value for a range is a mean over photon energy.", "The lowest plasmon is taken as the first energy at which ε₁ rises through zero with an ε₂ under 2, or under 5 if that zero is sharp. The strongest peak of energy loss can lie far higher. Over 8 eV ε₁ often grazes zero, so the plasmon can be many eV wide, and another zero could have counted. Its energy hasn't been tested against measurement."], "caution": "The crystal's structure or ground state is in some doubt; see the notes after the results.", "values": {"unscreened_plasma_energy_of_free_electrons_eV": 3.66, "least_unscreened_plasma_energy_over_polarisations_eV": 2.98, "polarisation_of_plasmon_and_onset": "along c", "lowest_plasmon_eV": 13.26, "interband_onset_eV": null, "reflectance_percent": {"450 nm": 45, "550 nm": 45, "633 nm": 47, "650 nm": 47}, "permittivity_at_633_nm": {"ε1": 5.4, "ε2": 17}, "interband_ε2": {"0.5 eV": 24, "0.75 eV": 33, "1 eV": 28, "1.25 eV": 22, "1.5 eV": 22, "2 eV": 17, "3 eV": 15, "5 eV": 14}, "colour_CIELAB": {"L*": 73, "a*": 1, "b*": 0, "C*": 1}, "sunlight_absorbed_by_an_opaque_piece_percent": 49, "daylight_through_a_10_nm_film_percent": 28, "width_of_hyperbolic_range_eV": 0.0, "absorption_of_a_small_sphere_in_water_um2_per_um3": {"400 to 700 nm": 13, "700 to 1350 nm": 5.7}, "mean_interband_ε2_from_800_to_2500_nm": 26}, "structure": {"cell": {"a": 4.26, "b": 12.729, "c": 3.183}, "sites": [["Sc", "2a", 0, 0, 0], ["Rh", "2c", 0.5, 0, 0.5], ["Rh", "4j", 0, 0.1726, 0.5], ["Ga", "4i", 0, 0.336, 0]], "relaxed_in": "r²SCAN", "starting_structure": "a calculated one from the Alexandria database"}, "ground_state": {"method": "r²SCAN", "program": "dft", "energy_above_hull_meV_per_atom": 30, "magnetic_order": "none"}, "notes_on_the_results": {"notes": ["The free electrons' plasma energy is 3.66 eV (3.6 along a, 3.0 along b and 4.3 along c). The plasmon is given for light polarised along c, where the crystal conducts best. That polarisation's ε₁ first rises through zero at 1.06 eV, but with an ε₂ of 16 that is too damped to count as a plasmon. The lowest zero that is sharp, or has little loss, is the plasmon at 13.26 eV.", "Up to 8 eV, the mean ε₂ of the transitions between bands has a local peak of 35 at 0.8 eV. For light polarised along c, the ε₂ of the transitions between bands is already over 1 at 0.3 eV, the lowest energy that is looked at, so no onset is given. A clear window, in which it stays under 1 just above the plasmon, is looked for only where the plasmon lies under 5 eV.", "At 633 nm, depending on the polarisation, it reflects 47% along a, 49% along b and 44% along c, a contrast of 4 points by the unrounded values.", "The absorption of a small sphere of it in water has no strong, clear peak between 0.5 and 5 eV, but rises to 37 μm² per μm³ by 5 eV. The sphere's plasmon needs ε₁ near −3.5 and a small ε₂.", "From 0.47 eV to 1.05 eV, ε₁ is negative for one polarisation and positive for another, and that is the widest of several such stretches. But to count as hyperbolic it has to be larger in size than ε₂ in both, and no such range is 0.05 eV wide. Within that stretch it comes nearest at 0.58 eV, where ε is −0.43 + 38i along a, 15 + 25i along b and −18 + 32i along c.", "The remaining notes are on the crystal's structure and ground state.", "Another structure of this formula, one built by analogy with a form of ScRh₃In₂, in space group P-3m1, lies 27 meV per atom below the crystal."]}, "run_times": {"this_property": ["r²SCAN single point with independent-particle optics (6 atoms, 672 k-points, 336-point k-mesh for the optics, 94 bands, k·p interpolation between the k-points): 65 s on 4 vCPUs (AMD EPYC)."]}}